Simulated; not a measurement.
{"material": "amorphous Hf₀.₉Si₀.₁O₁.₄₅N₀.₃₆ on 4H-SiC", "family": "amorphous insulators on GaN and silicon carbide", "design": {"channel": "4H-SiC", "host": "Hf", "guest": "Si", "share": 0.1, "nitrogen": 0.2}, "what": "one periodic stack of amorphous Hf₀.₉Si₀.₁O₁.₄₅N₀.₃₆ and 4H-SiC(0001), with two interfaces", "formula": "Hf30C120H24N14O57Si123", "method": "Quenched from the melt with the learned potential PET-MAD, and partly relaxed in r²SCAN with the channel's inner planes held. The barriers use this stack's line-up, HSE06 edges for the channel, and dielectric-dependent PBE0 edges for the vibrating glass. The channel is two mirrored halves, whose backs are capped with hydrogen and face each other across a gap.", "check_against_measurements": {"summary": "Barriers for holes were compared with 18 photoemission values from three groups, mostly of simple oxides on GaN. A change of insulator within one group's values was 0.63 eV off, against 1.03 eV for predicting no change, but among the metal oxides alone it was hardly better than predicting no change. Barriers for electrons failed the same check (1.6 eV off, no better than no change), and oxynitrides, the interface's own dipole and the other properties are unchecked.", "properties": {"barrier for holes": {"bar": "missed, with an error in a change of 0.63 eV, where 0.5 was allowed and predicting no change gives 1.03", "least_change_taken_as_resolved": "0.65 eV"}}, "failed": {"barrier for electrons": "an error in a change of 1.63 eV, against a bar of 0.50 and 1.60 for predicting no change"}}, "known_limit": "Against 12 measured cases on GaN and SiC, ten of this method's conduction edges were within about 0.8 eV, as often high as low. MgO's was about 3 eV too low, and that of an oxide of Al and Ti 1.5 eV too high. So a change in the barrier for electrons between insulators was no better than predicting none.", "caveats": ["By our own rule, a cell is partly crystallised if its cations' strongest Bragg peak is over half a perfect crystal's. Glassy ones have 0.15 to 0.4 of it, and some lie between.", "The hybrid's gaps of these glasses can miss those of real films by about 2 eV either way. Silica's is 9.9 eV against a measured 8.9 (Afanas'ev and Stesmans, 2000), and MgO's barriers on GaN are 2.3 eV for holes and 0.1 for electrons, against a measured 1.2 and 2.8 (Supardan and colleagues, 2019)."], "against_photoemission": "This very pair wasn't compared. In the check's HfO₂ on 4H-SiC, the insulator's conduction edge over the channel's valence edge is 0.23 eV above one group's measured value, and the barrier for holes is 0.57 eV above one group's measured value. Nitrogen moves the valence edge, and this design may miss by another amount.", "quench_ps": 13.8, "partly_crystallised": false, "strongest_bragg_peak_of_the_cations": 0.268, "barriers_ev": {"electrons": 0.359, "holes": 1.443}, "r2scan_gap_at_one_k_point_ev": 2.75, "largest_force_left_ev_angstrom": 0.101, "structure_from_learned_potential": {"lattice_angstrom": [[9.228, 5.328, 0.0], [-9.228, 5.328, 0.0], [0.0, 0.0, 43.882]], "sites_fractional": [["Si", 0.9977, 0.5002, 0.6264], ["Si", 0.1651, 0.8354, 0.6244], ["Si", 0.9992, 0.9964, 0.6224], ["Si", 0.1547, 0.3225, 0.6248], ["Si", 0.3306, 0.6641, 0.625], ["Si", 0.3325, 0.1728, 0.6255], ["Si", 0.4987, 0.5072, 0.6257], ["Si", 0.6666, 0.8381, 0.6261], ["Si", 0.4935, 0.9999, 0.6246], ["Si", 0.6624, 0.3365, 0.6246], ["Si", 0.834, 0.6708, 0.6243], ["Si", 0.8238, 0.1689, 0.6246], ["C", 0.1646, 0.6661, 0.6116], ["C", 0.3304, 0.0035, 0.6106], ["C", 0.1647, 0.1643, 0.6095], ["C", 0.3261, 0.4957, 0.6109], ["C", 0.4958, 0.8331, 0.6108], ["C", 0.4989, 0.3391, 0.6109], ["C", 0.6667, 0.6705, 0.6105], ["C", 0.8328, 0.0047, 0.611], ["C", 0.6601, 0.1682, 0.6102], ["C", 0.8322, 0.501, 0.6114], ["C", 0.9986, 0.8318, 0.6088], ["C", 0.9932, 0.3335, 0.6106], ["Si", 0.1664, 0.6661, 0.5677], ["Si", 0.3328, 0.0008, 0.5674], ["Si", 0.1668, 0.1664, 0.5669], ["Si", 0.3321, 0.4992, 0.5676], ["Si", 0.499, 0.8328, 0.5676], ["Si", 0.4999, 0.3346, 0.5675], ["Si", 0.6666, 0.6673, 0.5676], ["Si", 0.833, 0.0009, 0.5675], ["Si", 0.6656, 0.1671, 0.5671], ["Si", 0.8332, 0.5, 0.5676], ["Si", 0.9997, 0.8329, 0.5665], ["Si", 0.9987, 0.3336, 0.5674], ["C", 0.1667, 0.5, 0.5529], ["C", 0.3333, 0.8333, 0.5529], ["C", 0.1667, 1.0, 0.5529], ["C", 0.3333, 0.3333, 0.5529], ["C", 0.5, 0.6667, 0.5529], ["C", 0.5, 0.1667, 0.5529], ["C", 0.6667, 0.5, 0.5529], ["C", 0.8333, 0.8333, 0.5529], ["C", 0.6667, 1.0, 0.5529], ["C", 0.8333, 0.3333, 0.5529], ["C", 0.0, 0.6667, 0.5529], ["C", 0.0, 0.1667, 0.5529], ["Si", 0.1667, 0.5, 0.5097], ["Si", 0.3333, 0.8333, 0.5097], ["Si", 0.1667, 1.0, 0.5097], ["Si", 0.3333, 0.3333, 0.5097], ["Si", 0.5, 0.6667, 0.5097], ["Si", 0.5, 0.1667, 0.5097], ["Si", 0.6667, 0.5, 0.5097], ["Si", 0.8333, 0.8333, 0.5097], ["Si", 0.6667, 1.0, 0.5097], ["Si", 0.8333, 0.3333, 0.5097], ["Si", 0.0, 0.6667, 0.5097], ["Si", 0.0, 0.1667, 0.5097], ["C", 0.1667, 0.6667, 0.4954], ["C", 0.3333, 0.0, 0.4954], ["C", 0.1667, 0.1667, 0.4954], ["C", 0.3333, 0.5, 0.4954], ["C", 0.5, 0.8333, 0.4954], ["C", 0.5, 0.3333, 0.4954], ["C", 0.6667, 0.6667, 0.4954], ["C", 0.8333, 0.0, 0.4954], ["C", 0.6667, 0.1667, 0.4954], ["C", 0.8333, 0.5, 0.4954], ["C", 0.0, 0.8333, 0.4954], ["C", 0.0, 0.3333, 0.4954], ["Si", 0.1667, 0.6667, 0.4524], ["Si", 0.3333, 0.0, 0.4524], ["Si", 0.1667, 0.1667, 0.4524], ["Si", 0.3333, 0.5, 0.4524], ["Si", 0.5, 0.8333, 0.4524], ["Si", 0.5, 0.3333, 0.4524], ["Si", 0.6667, 0.6667, 0.4524], ["Si", 0.8333, 0.0, 0.4524], ["Si", 0.6667, 0.1667, 0.4524], ["Si", 0.8333, 0.5, 0.4524], ["Si", 0.0, 0.8333, 0.4524], ["Si", 0.0, 0.3333, 0.4524], ["C", 1.0, 0.5, 0.4381], ["C", 0.1667, 0.8333, 0.4381], ["C", 0.0, 0.0, 0.4381], ["C", 0.1667, 0.3333, 0.4381], ["C", 0.3333, 0.6667, 0.4381], ["C", 0.3333, 0.1667, 0.4381], ["C", 0.5, 0.5, 0.4381], ["C", 0.6667, 0.8333, 0.4381], ["C", 0.5, 1.0, 0.4381], ["C", 0.6667, 0.3333, 0.4381], ["C", 0.8333, 0.6667, 0.4381], ["C", 0.8333, 0.1667, 0.4381], ["Si", 1.0, 0.5, 0.395], ["Si", 0.1667, 0.8333, 0.395], ["Si", 0.0, 0.0, 0.395], ["Si", 0.1667, 0.3333, 0.395], ["Si", 0.3333, 0.6667, 0.395], ["Si", 0.3333, 0.1667, 0.395], ["Si", 0.5, 0.5, 0.395], ["Si", 0.6667, 0.8333, 0.395], ["Si", 0.5, 1.0, 0.395], ["Si", 0.6667, 0.3333, 0.395], ["Si", 0.8333, 0.6667, 0.395], ["Si", 0.8333, 0.1667, 0.395], ["C", 0.1667, 0.6667, 0.3806], ["C", 0.3333, 0.0, 0.3806], ["C", 0.1667, 0.1667, 0.3806], ["C", 0.3333, 0.5, 0.3806], ["C", 0.5, 0.8333, 0.3806], ["C", 0.5, 0.3333, 0.3806], ["C", 0.6667, 0.6667, 0.3806], ["C", 0.8333, 0.0, 0.3806], ["C", 0.6667, 0.1667, 0.3806], ["C", 0.8333, 0.5, 0.3806], ["C", 0.0, 0.8333, 0.3806], ["C", 0.0, 0.3333, 0.3806], ["H", 0.1667, 0.6667, 0.3562], ["H", 0.3333, 0.0, 0.3562], ["H", 0.1667, 0.1667, 0.3562], ["H", 0.3333, 0.5, 0.3562], ["H", 0.5, 0.8333, 0.3562], ["H", 0.5, 0.3333, 0.3562], ["H", 0.6667, 0.6667, 0.3562], ["H", 0.8333, 0.0, 0.3562], ["H", 0.6667, 0.1667, 0.3562], ["H", 0.8333, 0.5, 0.3562], ["H", 0.0, 0.8333, 0.3562], ["H", 0.0, 0.3333, 0.3562], ["Si", 0.0, 0.5041, 1.0], ["Si", 0.1662, 0.8336, 0.0006], ["Si", 0.0013, 0.0012, 0.9993], ["Si", 0.1647, 0.3326, 0.9992], ["Si", 0.3318, 0.6666, 0.0004], ["Si", 0.3341, 0.1666, 0.9992], ["Si", 0.4996, 0.4996, 0.9993], ["Si", 0.6669, 0.8342, 0.9992], ["Si", 0.4979, 0.9972, 0.0], ["Si", 0.6666, 0.3352, 0.9996], ["Si", 0.8354, 0.6675, 0.0004], ["Si", 0.829, 0.1657, 0.0004], ["C", 0.1668, 0.6683, 0.0146], ["C", 0.3321, 0.0003, 0.0138], ["C", 0.1681, 0.1682, 0.0135], ["C", 0.3313, 0.4987, 0.0138], ["C", 0.5, 0.8327, 0.0145], ["C", 0.4985, 0.3326, 0.014], ["C", 0.6676, 0.6672, 0.0136], ["C", 0.8337, 0.0005, 0.0134], ["C", 0.6636, 0.166, 0.014], ["C", 0.8331, 0.5004, 0.0147], ["C", 0.0007, 0.8353, 0.0145], ["C", 0.9991, 0.3346, 0.0134], ["Si", 0.1666, 0.667, 0.0576], ["Si", 0.333, 0.0002, 0.0573], ["Si", 0.1673, 0.1673, 0.057], ["Si", 0.3328, 0.4994, 0.0571], ["Si", 0.5002, 0.8332, 0.0573], ["Si", 0.4995, 0.3331, 0.0571], ["Si", 0.6669, 0.6667, 0.057], ["Si", 0.8333, 0.9998, 0.057], ["Si", 0.666, 0.1665, 0.0572], ["Si", 0.8331, 0.4999, 0.0575], ["Si", 0.0001, 0.8338, 0.0574], ["Si", 0.0001, 0.3339, 0.0571], ["C", 0.1667, 0.5, 0.0716], ["C", 0.3333, 0.8333, 0.0716], ["C", 0.1667, 1.0, 0.0716], ["C", 0.3333, 0.3333, 0.0716], ["C", 0.5, 0.6667, 0.0716], ["C", 0.5, 0.1667, 0.0716], ["C", 0.6667, 0.5, 0.0716], ["C", 0.8333, 0.8333, 0.0716], ["C", 0.6667, 1.0, 0.0716], ["C", 0.8333, 0.3333, 0.0716], ["C", 0.0, 0.6667, 0.0716], ["C", 0.0, 0.1667, 0.0716], ["Si", 0.1667, 0.5, 0.1148], ["Si", 0.3333, 0.8333, 0.1148], ["Si", 0.1667, 1.0, 0.1148], ["Si", 0.3333, 0.3333, 0.1148], ["Si", 0.5, 0.6667, 0.1148], ["Si", 0.5, 0.1667, 0.1148], ["Si", 0.6667, 0.5, 0.1148], ["Si", 0.8333, 0.8333, 0.1148], ["Si", 0.6667, 1.0, 0.1148], ["Si", 0.8333, 0.3333, 0.1148], ["Si", 0.0, 0.6667, 0.1148], ["Si", 0.0, 0.1667, 0.1148], ["C", 0.1667, 0.6667, 0.1291], ["C", 0.3333, 0.0, 0.1291], ["C", 0.1667, 0.1667, 0.1291], ["C", 0.3333, 0.5, 0.1291], ["C", 0.5, 0.8333, 0.1291], ["C", 0.5, 0.3333, 0.1291], ["C", 0.6667, 0.6667, 0.1291], ["C", 0.8333, 0.0, 0.1291], ["C", 0.6667, 0.1667, 0.1291], ["C", 0.8333, 0.5, 0.1291], ["C", 0.0, 0.8333, 0.1291], ["C", 0.0, 0.3333, 0.1291], ["Si", 0.1667, 0.6667, 0.1721], ["Si", 0.3333, 0.0, 0.1721], ["Si", 0.1667, 0.1667, 0.1721], ["Si", 0.3333, 0.5, 0.1721], ["Si", 0.5, 0.8333, 0.1721], ["Si", 0.5, 0.3333, 0.1721], ["Si", 0.6667, 0.6667, 0.1721], ["Si", 0.8333, 0.0, 0.1721], ["Si", 0.6667, 0.1667, 0.1721], ["Si", 0.8333, 0.5, 0.1721], ["Si", 0.0, 0.8333, 0.1721], ["Si", 0.0, 0.3333, 0.1721], ["C", 1.0, 0.5, 0.1864], ["C", 0.1667, 0.8333, 0.1864], ["C", 0.0, 0.0, 0.1864], ["C", 0.1667, 0.3333, 0.1864], ["C", 0.3333, 0.6667, 0.1864], ["C", 0.3333, 0.1667, 0.1864], ["C", 0.5, 0.5, 0.1864], ["C", 0.6667, 0.8333, 0.1864], ["C", 0.5, 1.0, 0.1864], ["C", 0.6667, 0.3333, 0.1864], ["C", 0.8333, 0.6667, 0.1864], ["C", 0.8333, 0.1667, 0.1864], ["Si", 1.0, 0.5, 0.2295], ["Si", 0.1667, 0.8333, 0.2295], ["Si", 0.0, 0.0, 0.2295], ["Si", 0.1667, 0.3333, 0.2295], ["Si", 0.3333, 0.6667, 0.2295], ["Si", 0.3333, 0.1667, 0.2295], ["Si", 0.5, 0.5, 0.2295], ["Si", 0.6667, 0.8333, 0.2295], ["Si", 0.5, 1.0, 0.2295], ["Si", 0.6667, 0.3333, 0.2295], ["Si", 0.8333, 0.6667, 0.2295], ["Si", 0.8333, 0.1667, 0.2295], ["C", 0.1667, 0.6667, 0.2439], ["C", 0.3333, 0.0, 0.2439], ["C", 0.1667, 0.1667, 0.2439], ["C", 0.3333, 0.5, 0.2439], ["C", 0.5, 0.8333, 0.2439], ["C", 0.5, 0.3333, 0.2439], ["C", 0.6667, 0.6667, 0.2439], ["C", 0.8333, 0.0, 0.2439], ["C", 0.6667, 0.1667, 0.2439], ["C", 0.8333, 0.5, 0.2439], ["C", 0.0, 0.8333, 0.2439], ["C", 0.0, 0.3333, 0.2439], ["H", 0.1667, 0.6667, 0.2683], ["H", 0.3333, 0.0, 0.2683], ["H", 0.1667, 0.1667, 0.2683], ["H", 0.3333, 0.5, 0.2683], ["H", 0.5, 0.8333, 0.2683], ["H", 0.5, 0.3333, 0.2683], ["H", 0.6667, 0.6667, 0.2683], ["H", 0.8333, 0.0, 0.2683], ["H", 0.6667, 0.1667, 0.2683], ["H", 0.8333, 0.5, 0.2683], ["H", 0.0, 0.8333, 0.2683], ["H", 0.0, 0.3333, 0.2683], ["N", 0.2628, 0.2205, 0.8267], ["Hf", 0.8088, 0.5247, 0.6937], ["O", 0.5872, 0.0483, 0.7319], ["O", 0.0011, 0.6962, 0.9116], ["Hf", 0.1462, 0.4511, 0.6894], ["N", 0.5903, 0.6834, 0.7669], ["O", 0.9614, 0.122, 0.8326], ["O", 0.8479, 0.6936, 0.7997], ["N", 0.6616, 0.8406, 0.6643], ["O", 0.8912, 0.3609, 0.8995], ["N", 0.4987, 0.5296, 0.6649], ["N", 0.7431, 0.1692, 0.8533], ["O", 0.3391, 0.6519, 0.664], ["O", 0.4447, 0.6404, 0.8966], ["Hf", 0.1637, 0.3303, 0.8147], ["O", 0.0661, 0.9859, 0.7823], ["O", 0.6626, 0.3403, 0.6633], ["O", 0.1071, 0.6513, 0.8555], ["Hf", 0.6673, 0.2916, 0.8746], ["N", 0.1141, 0.2865, 0.6627], ["N", 0.9255, 0.6882, 0.725], ["Hf", 0.9232, 0.9025, 0.8163], ["O", 0.4156, 0.0933, 0.7938], ["O", 0.9957, 0.9778, 0.6599], ["Hf", 0.9919, 0.0715, 0.7534], ["O", 0.2083, 0.8841, 0.7242], ["O", 0.8244, 0.1734, 0.9631], ["O", 0.3093, 0.4219, 0.7167], ["O", 0.4958, 0.7232, 0.7143], ["O", 0.8633, 0.674, 0.9632], ["O", 0.0147, 0.1983, 0.9074], ["Hf", 0.1139, 0.7095, 0.7492], ["O", 0.5839, 0.9487, 0.7957], ["Si", 0.0027, 0.6733, 0.9475], ["Hf", 0.5624, 0.2057, 0.7598], ["N", 0.6259, 0.4736, 0.8935], ["O", 0.9808, 0.3821, 0.8222], ["Si", 0.5153, 0.6955, 0.6778], ["O", 0.5292, 0.1741, 0.9115], ["Hf", 0.9618, 0.2697, 0.8682], ["O", 0.0018, 0.4985, 0.6652], ["O", 0.7171, 0.8023, 0.8369], ["N", 0.4873, 0.2359, 0.8514], ["Hf", 0.3922, 0.3617, 0.8651], ["Hf", 0.4332, 0.3568, 0.6941], ["N", 0.2015, 0.4155, 0.859], ["Hf", 0.3526, 0.5811, 0.7487], ["Hf", 0.7291, 0.6219, 0.8596], ["O", 0.6624, 0.3433, 0.9628], ["Hf", 0.4923, 0.6679, 0.9403], ["O", 0.49, 0.2162, 0.7169], ["O", 0.8084, 0.9853, 0.7249], ["N", 0.4991, 0.5016, 0.9602], ["O", 0.8546, 0.676, 0.6618], ["Hf", 0.3665, 0.9945, 0.9291], ["O", 0.1455, 0.7433, 0.7952], ["O", 0.3332, 0.3016, 0.9091], ["Hf", 0.1269, 0.8293, 0.8783], ["O", 0.4795, 0.9843, 0.9631], ["O", 0.6372, 0.5077, 0.7151], ["O", 0.6101, 0.3995, 0.7723], ["O", 0.1905, 0.0038, 0.908], ["Si", 0.3553, 0.1308, 0.8273], ["O", 0.0166, 0.0113, 0.9623], ["O", 0.3343, 0.1611, 0.9601], ["N", 0.0041, 0.5205, 0.9602], ["O", 0.4931, 0.0139, 0.6618], ["O", 0.319, 0.5029, 0.7915], ["O", 0.0745, 0.0546, 0.7136], ["Hf", 0.9316, 0.0974, 0.6846], ["O", 0.1453, 0.3179, 0.9606], ["O", 0.7943, 0.4867, 0.8456], ["O", 0.1557, 0.8204, 0.962], ["O", 0.8145, 0.967, 0.7831], ["O", 0.2683, 0.9577, 0.839], ["Hf", 0.0618, 0.8701, 0.6952], ["O", 0.5321, 0.5335, 0.8383], ["Hf", 0.5324, 0.6898, 0.8127], ["Hf", 0.6188, 0.1543, 0.6916], ["O", 0.9487, 0.807, 0.8559], ["O", 0.7537, 0.231, 0.7772], ["O", 0.0317, 0.2566, 0.7742], ["O", 0.9932, 0.2673, 0.7147], ["O", 0.1618, 0.8379, 0.6612], ["Hf", 0.1488, 0.1491, 0.9311], ["O", 0.7864, 0.3432, 0.7183], ["O", 0.3418, 0.1998, 0.6625], ["O", 0.7995, 0.1636, 0.6632], ["N", 0.3954, 0.7421, 0.834], ["Hf", 0.5295, 0.3624, 0.933], ["O", 0.3338, 0.6647, 0.963], ["N", 0.1418, 0.5419, 0.7339], ["O", 0.6574, 0.829, 0.9619], ["Hf", 0.9671, 0.3309, 0.9393], ["Hf", 0.9692, 0.5663, 0.8177], ["Hf", 0.7312, 0.5999, 0.7593], ["O", 0.373, 0.7772, 0.7634], ["Hf", 0.6234, 0.8896, 0.7505], ["O", 0.9265, 0.523, 0.7718], ["Hf", 0.3592, 0.8678, 0.8055], ["Hf", 0.2888, 0.6377, 0.8706], ["O", 0.3074, 0.8292, 0.8989], ["Hf", 0.9377, 0.3604, 0.7496], ["Hf", 0.7802, 0.1207, 0.8117]]}, "structure_after_r2scan": {"lattice_angstrom": [[9.228, 5.328, 0.0], [-9.228, 5.328, 0.0], [0.0, 0.0, 43.882]], "sites_fractional": [["Si", 0.001, 0.4999, 0.6259], ["Si", 0.1678, 0.8347, 0.6243], ["Si", 0.0018, 0.9949, 0.6226], ["Si", 0.1576, 0.3224, 0.6244], ["Si", 0.3337, 0.6643, 0.6247], ["Si", 0.3351, 0.1721, 0.6255], ["Si", 0.5014, 0.5065, 0.6254], ["Si", 0.6688, 0.8369, 0.6258], ["Si", 0.4962, 0.9997, 0.6246], ["Si", 0.6647, 0.3356, 0.6246], ["Si", 0.8357, 0.6692, 0.6238], ["Si", 0.8271, 0.1675, 0.6245], ["C", 0.1674, 0.666, 0.6114], ["C", 0.3328, 0.003, 0.6107], ["C", 0.167, 0.1635, 0.6096], ["C", 0.3289, 0.4959, 0.6108], ["C", 0.4983, 0.8332, 0.6107], ["C", 0.5011, 0.3382, 0.6108], ["C", 0.6689, 0.6698, 0.6102], ["C", 0.8354, 0.0035, 0.611], ["C", 0.6631, 0.1676, 0.6104], ["C", 0.8342, 0.4997, 0.6112], ["C", 0.0009, 0.831, 0.6088], ["C", 0.9957, 0.3328, 0.6104], ["Si", 0.1669, 0.6662, 0.5676], ["Si", 0.3331, 0.0008, 0.5675], ["Si", 0.1672, 0.1661, 0.5669], ["Si", 0.3324, 0.499, 0.5675], ["Si", 0.4993, 0.8329, 0.5675], ["Si", 0.5003, 0.3345, 0.5675], ["Si", 0.667, 0.6671, 0.5674], ["Si", 0.8336, 0.0006, 0.5674], ["Si", 0.6661, 0.167, 0.5672], ["Si", 0.8335, 0.4995, 0.5675], ["Si", 0.0001, 0.8329, 0.5665], ["Si", 0.9989, 0.3334, 0.5673], ["C", 0.1667, 0.5, 0.5529], ["C", 0.3333, 0.8333, 0.5529], ["C", 0.1667, 1.0, 0.5529], ["C", 0.3333, 0.3333, 0.5529], ["C", 0.5, 0.6667, 0.5529], ["C", 0.5, 0.1667, 0.5529], ["C", 0.6667, 0.5, 0.5529], ["C", 0.8333, 0.8333, 0.5529], ["C", 0.6667, 1.0, 0.5529], ["C", 0.8333, 0.3333, 0.5529], ["C", 0.0, 0.6667, 0.5529], ["C", 0.0, 0.1667, 0.5529], ["Si", 0.1667, 0.5, 0.5097], ["Si", 0.3333, 0.8333, 0.5097], ["Si", 0.1667, 1.0, 0.5097], ["Si", 0.3333, 0.3333, 0.5097], ["Si", 0.5, 0.6667, 0.5097], ["Si", 0.5, 0.1667, 0.5097], ["Si", 0.6667, 0.5, 0.5097], ["Si", 0.8333, 0.8333, 0.5097], ["Si", 0.6667, 1.0, 0.5097], ["Si", 0.8333, 0.3333, 0.5097], ["Si", 0.0, 0.6667, 0.5097], ["Si", 0.0, 0.1667, 0.5097], ["C", 0.1667, 0.6667, 0.4954], ["C", 0.3333, 0.0, 0.4954], ["C", 0.1667, 0.1667, 0.4954], ["C", 0.3333, 0.5, 0.4954], ["C", 0.5, 0.8333, 0.4954], ["C", 0.5, 0.3333, 0.4954], ["C", 0.6667, 0.6667, 0.4954], ["C", 0.8333, 0.0, 0.4954], ["C", 0.6667, 0.1667, 0.4954], ["C", 0.8333, 0.5, 0.4954], ["C", 0.0, 0.8333, 0.4954], ["C", 0.0, 0.3333, 0.4954], ["Si", 0.1667, 0.6667, 0.4524], ["Si", 0.3333, 0.0, 0.4524], ["Si", 0.1667, 0.1667, 0.4524], ["Si", 0.3333, 0.5, 0.4524], ["Si", 0.5, 0.8333, 0.4524], ["Si", 0.5, 0.3333, 0.4524], ["Si", 0.6667, 0.6667, 0.4524], ["Si", 0.8333, 0.0, 0.4524], ["Si", 0.6667, 0.1667, 0.4524], ["Si", 0.8333, 0.5, 0.4524], ["Si", 0.0, 0.8333, 0.4524], ["Si", 0.0, 0.3333, 0.4524], ["C", 1.0, 0.5, 0.4381], ["C", 0.1667, 0.8333, 0.4381], ["C", 0.0, 0.0, 0.4381], ["C", 0.1667, 0.3333, 0.4381], ["C", 0.3333, 0.6667, 0.4381], ["C", 0.3333, 0.1667, 0.4381], ["C", 0.5, 0.5, 0.4381], ["C", 0.6667, 0.8333, 0.4381], ["C", 0.5, 1.0, 0.4381], ["C", 0.6667, 0.3333, 0.4381], ["C", 0.8333, 0.6667, 0.4381], ["C", 0.8333, 0.1667, 0.4381], ["Si", 1.0, 0.5, 0.395], ["Si", 0.1667, 0.8333, 0.395], ["Si", 0.0, 0.0, 0.395], ["Si", 0.1667, 0.3333, 0.395], ["Si", 0.3333, 0.6667, 0.395], ["Si", 0.3333, 0.1667, 0.395], ["Si", 0.5, 0.5, 0.395], ["Si", 0.6667, 0.8333, 0.395], ["Si", 0.5, 1.0, 0.395], ["Si", 0.6667, 0.3333, 0.395], ["Si", 0.8333, 0.6667, 0.395], ["Si", 0.8333, 0.1667, 0.395], ["C", 0.1667, 0.6667, 0.3806], ["C", 0.3333, 0.0, 0.3806], ["C", 0.1667, 0.1667, 0.3806], ["C", 0.3333, 0.5, 0.3806], ["C", 0.5, 0.8333, 0.3806], ["C", 0.5, 0.3333, 0.3806], ["C", 0.6667, 0.6667, 0.3806], ["C", 0.8333, 0.0, 0.3806], ["C", 0.6667, 0.1667, 0.3806], ["C", 0.8333, 0.5, 0.3806], ["C", 0.0, 0.8333, 0.3806], ["C", 0.0, 0.3333, 0.3806], ["H", 0.1667, 0.6667, 0.3562], ["H", 0.3333, 0.0, 0.3562], ["H", 0.1667, 0.1667, 0.3562], ["H", 0.3333, 0.5, 0.3562], ["H", 0.5, 0.8333, 0.3562], ["H", 0.5, 0.3333, 0.3562], ["H", 0.6667, 0.6667, 0.3562], ["H", 0.8333, 0.0, 0.3562], ["H", 0.6667, 0.1667, 0.3562], ["H", 0.8333, 0.5, 0.3562], ["H", 0.0, 0.8333, 0.3562], ["H", 0.0, 0.3333, 0.3562], ["Si", 0.0008, 0.5026, 0.9999], ["Si", 0.1665, 0.832, 0.0006], ["Si", 0.0017, 0.9997, 0.9994], ["Si", 0.1657, 0.3312, 0.9993], ["Si", 0.3331, 0.6656, 0.0004], ["Si", 0.3347, 0.1651, 0.9995], ["Si", 0.5007, 0.499, 0.9994], ["Si", 0.668, 0.8333, 0.9994], ["Si", 0.4987, 0.9961, 0.0002], ["Si", 0.6673, 0.3339, 0.9999], ["Si", 0.8364, 0.6664, 0.0003], ["Si", 0.8295, 0.1647, 0.0003], ["C", 0.1679, 0.6672, 0.0146], ["C", 0.3325, 0.9988, 0.0139], ["C", 0.1687, 0.1669, 0.0136], ["C", 0.3321, 0.4978, 0.0138], ["C", 0.5009, 0.8318, 0.0145], ["C", 0.4992, 0.3317, 0.014], ["C", 0.6688, 0.6665, 0.0136], ["C", 0.8344, 0.9999, 0.0135], ["C", 0.6644, 0.165, 0.0141], ["C", 0.8338, 0.4994, 0.0148], ["C", 0.0013, 0.8341, 0.0145], ["C", 0.9997, 0.3334, 0.0134], ["Si", 0.1668, 0.6667, 0.0575], ["Si", 0.3328, 0.9997, 0.0573], ["Si", 0.1674, 0.167, 0.0571], ["Si", 0.3329, 0.4992, 0.0571], ["Si", 0.5003, 0.833, 0.0573], ["Si", 0.4995, 0.333, 0.0571], ["Si", 0.6672, 0.6665, 0.057], ["Si", 0.8333, 0.9996, 0.057], ["Si", 0.6661, 0.1662, 0.0572], ["Si", 0.8333, 0.4997, 0.0574], ["Si", 0.0001, 0.8336, 0.0574], ["Si", 0.0001, 0.3337, 0.057], ["C", 0.1667, 0.5, 0.0716], ["C", 0.3333, 0.8333, 0.0716], ["C", 0.1667, 1.0, 0.0716], ["C", 0.3333, 0.3333, 0.0716], ["C", 0.5, 0.6667, 0.0716], ["C", 0.5, 0.1667, 0.0716], ["C", 0.6667, 0.5, 0.0716], ["C", 0.8333, 0.8333, 0.0716], ["C", 0.6667, 1.0, 0.0716], ["C", 0.8333, 0.3333, 0.0716], ["C", 0.0, 0.6667, 0.0716], ["C", 0.0, 0.1667, 0.0716], ["Si", 0.1667, 0.5, 0.1148], ["Si", 0.3333, 0.8333, 0.1148], ["Si", 0.1667, 1.0, 0.1148], ["Si", 0.3333, 0.3333, 0.1148], ["Si", 0.5, 0.6667, 0.1148], ["Si", 0.5, 0.1667, 0.1148], ["Si", 0.6667, 0.5, 0.1148], ["Si", 0.8333, 0.8333, 0.1148], ["Si", 0.6667, 1.0, 0.1148], ["Si", 0.8333, 0.3333, 0.1148], ["Si", 0.0, 0.6667, 0.1148], ["Si", 0.0, 0.1667, 0.1148], ["C", 0.1667, 0.6667, 0.1291], ["C", 0.3333, 0.0, 0.1291], ["C", 0.1667, 0.1667, 0.1291], ["C", 0.3333, 0.5, 0.1291], ["C", 0.5, 0.8333, 0.1291], ["C", 0.5, 0.3333, 0.1291], ["C", 0.6667, 0.6667, 0.1291], ["C", 0.8333, 0.0, 0.1291], ["C", 0.6667, 0.1667, 0.1291], ["C", 0.8333, 0.5, 0.1291], ["C", 0.0, 0.8333, 0.1291], ["C", 0.0, 0.3333, 0.1291], ["Si", 0.1667, 0.6667, 0.1721], ["Si", 0.3333, 0.0, 0.1721], ["Si", 0.1667, 0.1667, 0.1721], ["Si", 0.3333, 0.5, 0.1721], ["Si", 0.5, 0.8333, 0.1721], ["Si", 0.5, 0.3333, 0.1721], ["Si", 0.6667, 0.6667, 0.1721], ["Si", 0.8333, 0.0, 0.1721], ["Si", 0.6667, 0.1667, 0.1721], ["Si", 0.8333, 0.5, 0.1721], ["Si", 0.0, 0.8333, 0.1721], ["Si", 0.0, 0.3333, 0.1721], ["C", 1.0, 0.5, 0.1864], ["C", 0.1667, 0.8333, 0.1864], ["C", 0.0, 0.0, 0.1864], ["C", 0.1667, 0.3333, 0.1864], ["C", 0.3333, 0.6667, 0.1864], ["C", 0.3333, 0.1667, 0.1864], ["C", 0.5, 0.5, 0.1864], ["C", 0.6667, 0.8333, 0.1864], ["C", 0.5, 1.0, 0.1864], ["C", 0.6667, 0.3333, 0.1864], ["C", 0.8333, 0.6667, 0.1864], ["C", 0.8333, 0.1667, 0.1864], ["Si", 1.0, 0.5, 0.2295], ["Si", 0.1667, 0.8333, 0.2295], ["Si", 0.0, 0.0, 0.2295], ["Si", 0.1667, 0.3333, 0.2295], ["Si", 0.3333, 0.6667, 0.2295], ["Si", 0.3333, 0.1667, 0.2295], ["Si", 0.5, 0.5, 0.2295], ["Si", 0.6667, 0.8333, 0.2295], ["Si", 0.5, 1.0, 0.2295], ["Si", 0.6667, 0.3333, 0.2295], ["Si", 0.8333, 0.6667, 0.2295], ["Si", 0.8333, 0.1667, 0.2295], ["C", 0.1667, 0.6667, 0.2439], ["C", 0.3333, 0.0, 0.2439], ["C", 0.1667, 0.1667, 0.2439], ["C", 0.3333, 0.5, 0.2439], ["C", 0.5, 0.8333, 0.2439], ["C", 0.5, 0.3333, 0.2439], ["C", 0.6667, 0.6667, 0.2439], ["C", 0.8333, 0.0, 0.2439], ["C", 0.6667, 0.1667, 0.2439], ["C", 0.8333, 0.5, 0.2439], ["C", 0.0, 0.8333, 0.2439], ["C", 0.0, 0.3333, 0.2439], ["H", 0.1667, 0.6667, 0.2683], ["H", 0.3333, 0.0, 0.2683], ["H", 0.1667, 0.1667, 0.2683], ["H", 0.3333, 0.5, 0.2683], ["H", 0.5, 0.8333, 0.2683], ["H", 0.5, 0.3333, 0.2683], ["H", 0.6667, 0.6667, 0.2683], ["H", 0.8333, 0.0, 0.2683], ["H", 0.6667, 0.1667, 0.2683], ["H", 0.8333, 0.5, 0.2683], ["H", 0.0, 0.8333, 0.2683], ["H", 0.0, 0.3333, 0.2683], ["N", 0.2665, 0.2182, 0.8278], ["Hf", 0.826, 0.5275, 0.6926], ["O", 0.5999, 0.0495, 0.7312], ["O", 0.0043, 0.6935, 0.9114], ["Hf", 0.1591, 0.4557, 0.6885], ["N", 0.6027, 0.6824, 0.7671], ["O", 0.967, 0.12, 0.8331], ["O", 0.8599, 0.6901, 0.7999], ["N", 0.6633, 0.84, 0.664], ["O", 0.8975, 0.3594, 0.8996], ["N", 0.5036, 0.5283, 0.6647], ["N", 0.751, 0.1705, 0.8529], ["O", 0.3421, 0.6489, 0.664], ["O", 0.4504, 0.6389, 0.8963], ["Hf", 0.1697, 0.3286, 0.815], ["O", 0.0673, 0.9825, 0.782], ["O", 0.6646, 0.3398, 0.6634], ["O", 0.1141, 0.6508, 0.8551], ["Hf", 0.6706, 0.2885, 0.8748], ["N", 0.1192, 0.2876, 0.6624], ["N", 0.943, 0.6912, 0.7242], ["Hf", 0.926, 0.9016, 0.8166], ["O", 0.4174, 0.095, 0.794], ["O", 0.0022, 0.978, 0.6601], ["Hf", 0.9975, 0.0724, 0.7532], ["O", 0.2269, 0.8884, 0.7246], ["O", 0.8266, 0.1728, 0.963], ["O", 0.3224, 0.4189, 0.7166], ["O", 0.5028, 0.7193, 0.7142], ["O", 0.8651, 0.6717, 0.9631], ["O", 0.0207, 0.1978, 0.9074], ["Hf", 0.1304, 0.712, 0.7492], ["O", 0.5925, 0.9717, 0.7935], ["Si", 0.0043, 0.6703, 0.9474], ["Hf", 0.5685, 0.1992, 0.7603], ["N", 0.6314, 0.4712, 0.894], ["O", 0.9843, 0.3795, 0.8221], ["Si", 0.5214, 0.6934, 0.6777], ["O", 0.5317, 0.1714, 0.9118], ["Hf", 0.9674, 0.2698, 0.8683], ["O", 0.0088, 0.4988, 0.6648], ["O", 0.72, 0.7933, 0.8356], ["N", 0.4908, 0.233, 0.8518], ["Hf", 0.3956, 0.3588, 0.8658], ["Hf", 0.4476, 0.3571, 0.6937], ["N", 0.2102, 0.4184, 0.8586], ["Hf", 0.364, 0.5773, 0.748], ["Hf", 0.7373, 0.6192, 0.8602], ["O", 0.6632, 0.3408, 0.9632], ["Hf", 0.497, 0.668, 0.9403], ["O", 0.5019, 0.2176, 0.7175], ["O", 0.8166, 0.982, 0.725], ["N", 0.5006, 0.5013, 0.9602], ["O", 0.8546, 0.6715, 0.661], ["Hf", 0.3687, 0.9928, 0.9294], ["O", 0.1588, 0.7416, 0.7954], ["O", 0.3364, 0.2992, 0.9097], ["Hf", 0.1321, 0.8282, 0.8783], ["O", 0.4812, 0.9828, 0.9633], ["O", 0.653, 0.5089, 0.7148], ["O", 0.6227, 0.3971, 0.7716], ["O", 0.1927, 0.0015, 0.9081], ["Si", 0.3584, 0.1279, 0.8276], ["O", 0.0175, 0.0092, 0.9624], ["O", 0.3354, 0.1585, 0.9604], ["N", 0.0058, 0.5177, 0.9601], ["O", 0.4987, 0.0145, 0.6618], ["O", 0.3306, 0.4946, 0.7909], ["O", 0.0852, 0.0559, 0.7142], ["Hf", 0.9445, 0.1015, 0.6846], ["O", 0.1479, 0.3161, 0.9609], ["O", 0.8009, 0.4846, 0.8459], ["O", 0.1564, 0.8179, 0.9619], ["O", 0.8188, 0.9693, 0.7835], ["O", 0.2747, 0.9552, 0.8394], ["Hf", 0.08, 0.8763, 0.6961], ["O", 0.5413, 0.5239, 0.8385], ["Hf", 0.5327, 0.6715, 0.8125], ["Hf", 0.6275, 0.1541, 0.6912], ["O", 0.9547, 0.8084, 0.8562], ["O", 0.7665, 0.2403, 0.7758], ["O", 0.0339, 0.255, 0.7753], ["O", 0.0096, 0.2651, 0.7158], ["O", 0.1672, 0.8352, 0.6611], ["Hf", 0.1511, 0.1456, 0.9315], ["O", 0.8039, 0.344, 0.7161], ["O", 0.3469, 0.1985, 0.6626], ["O", 0.8071, 0.1619, 0.6632], ["N", 0.4095, 0.7436, 0.8336], ["Hf", 0.532, 0.3604, 0.9335], ["O", 0.3384, 0.663, 0.9629], ["N", 0.1549, 0.5432, 0.7331], ["O", 0.6601, 0.8271, 0.9621], ["Hf", 0.9721, 0.3287, 0.9396], ["Hf", 0.9763, 0.5684, 0.8171], ["Hf", 0.743, 0.5971, 0.7586], ["O", 0.3853, 0.7725, 0.7644], ["Hf", 0.6328, 0.8907, 0.7512], ["O", 0.941, 0.5268, 0.7709], ["Hf", 0.3724, 0.8702, 0.8057], ["Hf", 0.2982, 0.6421, 0.8702], ["O", 0.3129, 0.8283, 0.8988], ["Hf", 0.9487, 0.3627, 0.7484], ["Hf", 0.7956, 0.1324, 0.8106]]}, "definitions": "The barrier for holes is the channel's valence edge less the insulator's, and that for electrons is the insulator's conduction edge less the channel's. By our own rule, the glass's valence edge passes over one filled level for every 20 anions, which in oxides usually puts it 0.2 to 0.7 eV under the highest, and with nitrogen can put it further. Its conduction edge passes over up to as many empty levels that are spread over fewer than ten atoms.", "run_times": ["r²SCAN and HSE06 on the channel's crystal (8 atoms): 8 s on 16 vCPUs (Intel Xeon).", "melt, quench and vibrations of the glass with PET-MAD, 6 runs (107 atoms): 871 to 2,624 s each on 4 vCPUs (AMD EPYC, Intel Xeon).", "r²SCAN relaxation of the glass in the DFT code, 6 runs (107 atoms): 244 to 1,054 s each on 16 vCPUs (AMD EPYC, Intel Xeon).", "levels of the glass in the DFT code, once with HSE06 and twice with dielectric-dependent PBE0, 6 runs (107 atoms): 476 to 722 s each on 16 vCPUs (AMD EPYC, Intel Xeon).", "melt and quench of the insulator on the channel with PET-MAD, 10 runs (272 atoms): 1,197 to 1,606 s each on 16 vCPUs (AMD EPYC).", "r²SCAN relaxation of the stack in the DFT code, 10 runs (368 atoms): 251 to 639 s each on 16 vCPUs (Intel Xeon)."]}